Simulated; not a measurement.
{"property": "core-level binding energies and their shifts (XPS)", "surface": "bare C54-TiSi₂(001)", "species": "SiH2(NHtBu)2 (bis(tert-butylamino)silane), adsorbed whole. 2 of its H are each bonded to 1 Ti of the surface; its Si is bonded to 1 Si and 2 Ti of the surface; 1 of its N is bonded to 1 Si of the surface.", "structure_from": "r²SCAN+rVV10 in our DFT code relaxed it, after a search with a learned potential. It's the lowest structure found in which the adsorbate stays whole, but the search also met a lower product of a reaction. In that functional it lies at -1.60 eV from the clean slab and the free adsorbate.", "series": ["Core levels after adsorption of the disubstituted silanes, SiH2X2, on bare C54-TiSi₂(001), changing the group X", "Core levels after adsorption of SiH2(NHtBu)2 on bare silicides and aluminides, changing the compound"], "slab": "The slab was cut from the bulk crystal, with 4 atomic layers. The lowest 2 are held at the bulk's places. Here its cell has 32 Ti, 65 Si, 22 H, 8 C and 2 N in all, on 1.57 nm², which makes 0.64 of the added species per nm². This four-layer slab takes a slight (2×1) distortion, which is calculated and not a measured one. The clean face is metastable, as a rearranged form of a slab of 96 atoms lies about 1.1 eV lower in r²SCAN+rVV10.", "definition": "A binding energy is the energy that takes one electron out of that atom's core shell, with the other electrons relaxed and the nuclei held, as in the main line of an X-ray photoelectron spectrum (XPS). It counts from the Fermi level. For a shift from a gas, the clean face's work function is added. A shift is this line less the other, so that a positive one is a higher binding energy. Its initial-state part is the change in the depth of the shell's Kohn–Sham level without a hole, and its final-state part is the rest, which is negative where the hole is better screened. Satellites, multiplets and vibrations are left out.", "method": "Plane-wave PAW DFT in VASP 6.6.1, in r²SCAN, RPBE and PBEsol, all on that one structure, with a cutoff of 450 eV, real-space projectors, Gaussian smearing of 0.15 eV, a Γ-centred 3×3 mesh, and the Coulomb kernel cut off across the vacuum. The PAW files are Ti_sv, Si_GW, H, C and N_GW. Each energy is the difference of two self-consistent total energies, with and without the hole (ΔSCF). The hole is spherical and has no spin, and the rest of the core is frozen. The runs have no spin. The electron goes to the Fermi level. Our own classical correction, for a charge and its mirror image with the calculated dipole, takes out the repulsion of the hole's periodic images. Charges are Bader's, from critic2, and count the hole's own. They're only a rough guide to a shift, since a hole makes its atom's basin swell, and the border between two atoms of one element moves easily. So a species' gain of Bader electrons overstates what the hole draws from the slab, most of all where its atom is bonded to the surface. A bond here is a distance within about 0.4 Å of the sum of two covalent radii.", "scale": "The calculation gives only differences, so each functional is made to match one measured line of each element, which no shift depends on: Si 2p3/2 at 107.1 eV in SiH4 gas (our estimate from the 107.3 eV that Ozaki et al., 2016 give for Si 2p, which we take for the doublet's centre); N 1s at 405.52 eV in NH3 gas (as given by Jana and Herbert, 2023); C 1s at 290.84 eV in CH4 gas (as given by Wang and Chong, 2025); Ti 2p3/2 at 453.8 eV from the Fermi level in titanium (as given by the X-Ray Data Booklet).", "known_errors": "Our lab check was on faces of metals, clean and with atoms or small molecules. r²SCAN missed 19 measured shifts of the substrate's own top atoms by 0.07 eV on average, or 20% of their mean size (RPBE by 0.06 eV and PBEsol by 0.06 eV), and by 0.1 at most, and had the right sign in 15 of the 15 of 0.2 eV or more. It missed 34 binding energies by 0.20 eV on average, or 0.05% (RPBE by 0.26 eV and PBEsol by 0.27 eV), and by 0.7 at most. In a change of those from one species or surface to another it missed by 0.29 eV, or 23% of the changes' mean size. That met our own marks. It had no case like this one, with such a species on this sort of substrate, so these values' errors may be larger. The scale of Ti is set in a metallic crystal, and carries over to other materials less well. On such scales r²SCAN's binding energies of gases were off from measurements by -0.1 to +0.1 eV for Sn, -1.2 to -0.3 eV for Ti, -1.1 to -0.3 eV for Cr, +0.3 to +0.4 eV for Fe and +0.2 to +0.9 eV for Co (at most 0.3%), and no other element was tested. A distance between such a line and another element's has that error too, and shifts between like compounds should be surer. On the molecules by which we chose the PAW files, r²SCAN's shifts differed on average from those of all-electron PySCF, whose whole core relaxes, by 0.18 eV for Si (7%; 6 molecules; 0.11 eV in the final-state part alone), 0.04 eV for N (1%; 8 molecules; 0.02 eV in the final-state part alone), 0.05 eV for C (1%; 10 molecules; 0.03 eV in the final-state part alone) and 0.09 eV for Ti (3%; 3 molecules; 0.10 eV in the final-state part alone). In tests on Al, Cu or Ru, a line moved by 0.02 eV on average and 0.07 at most with the holes twice as far apart, at the same coverage (6 holes, in PBEsol); by 0.01 eV on average and 0.02 at most with a finer k-mesh (6 holes, in PBEsol); by 0.04 eV on average and 0.14 at most with a cutoff of 600 eV and exact projectors (6 holes, in r²SCAN). At the top of a tall species the holes' distance moved one by 0.11 eV. No thicker slab of a metal was tested. No shift of a surface species from a free molecule was checked against measurements, and such a one also has the error of the face's vacuum level. The lines are for this coverage, and include the field of the species in the other cells. In three PBEsol tests outside metals, a quarter of the coverage moved a line by 0.14 to 0.37 eV, or 14 to 27% of the species' change to the vacuum level. A line also depends on its structure: bonds 0.02 Å shorter moved one molecule's Hf 4f by 0.22 eV.", "substrate": {"about": "Its own lines are of a hole in a supercell of 108 atoms of the bulk crystal, at the slab's calculated lattice. The scales' crystals have lattices of their own, so even a pure metal's line can differ a little from the one that sets its scale.", "binding_energy_eV": {"Ti 2p3/2": {"r²SCAN": 453.35, "RPBE": 453.39, "PBEsol": 453.36}, "Si 2p3/2": {"r²SCAN": 98.97, "RPBE": 99.08, "PBEsol": 99.16}}, "clean_face's_work_function_eV": {"r²SCAN": 3.76, "RPBE": 3.66, "PBEsol": 3.84}, "work_function_with_the_species_in_r²SCAN_eV": 3.09}, "lines": [{"line": "Si 2p3/2", "atom": "Si1", "which_is": "Si in SiH2(NHtBu)2, bonded to 2 H and 2 N, and to Si and 2 Ti of the surface", "atoms_like_it_with_itself": 1, "bond_lengths_ang": {"H": [1.65, 1.66], "N": [1.74, 1.84], "surface Si": [2.39], "surface Ti": [2.87, 3.06]}, "height_over_the_clean_face's_outermost_heavy_atom_ang": 1.8, "binding_energy_eV": {"r²SCAN": 101.3, "RPBE": 101.25, "PBEsol": 101.24}, "shifts": [{"from": "the substrate's own line", "eV": {"r²SCAN": 2.33, "RPBE": 2.17, "PBEsol": 2.08}, "initial-state_part_in_r²SCAN_eV": 1.58, "final-state_part_in_r²SCAN_eV": 0.75}, {"from": "free SiH2(NHtBu)2's Si bonded to 2 H and 2 N", "eV": {"r²SCAN": -1.21, "RPBE": -1.26, "PBEsol": -1.13}, "initial-state_part_in_r²SCAN_eV": 1.63, "final-state_part_in_r²SCAN_eV": -2.84}], "in_r²SCAN": {"bader_charge_without_and_with_the_hole_e": [2.24, 1.35], "species'_gain_of_bader_electrons_with_the_hole": 1.14, "correction_for_the_hole's_images_already_included_eV": -0.01}}, {"line": "N 1s", "atom": "N2", "which_is": "N in SiH2(NHtBu)2, bonded to H, C and Si, and to Si of the surface", "atoms_like_it_with_itself": 1, "bond_lengths_ang": {"H": [1.02], "C": [1.5], "Si": [1.84], "surface Si": [2.05]}, "height_over_the_clean_face's_outermost_heavy_atom_ang": 2.2, "binding_energy_eV": {"r²SCAN": 399.14, "RPBE": 399.12, "PBEsol": 399.21}, "shifts": [{"from": "free SiH2(NHtBu)2's N bonded to H, C and Si", "eV": {"r²SCAN": -0.67, "RPBE": -0.73, "PBEsol": -0.63}, "initial-state_part_in_r²SCAN_eV": 2.04, "final-state_part_in_r²SCAN_eV": -2.71}], "in_r²SCAN": {"bader_charge_without_and_with_the_hole_e": [-1.6, -1.42], "species'_gain_of_bader_electrons_with_the_hole": 0.53, "correction_for_the_hole's_images_already_included_eV": -0.01}}, {"line": "C 1s", "atom": "C3", "which_is": "C in SiH2(NHtBu)2, bonded to N and 3 C", "atoms_like_it_with_itself": 2, "bond_lengths_ang": {"N": [1.47], "C": [1.53, 1.53, 1.54]}, "height_over_the_clean_face's_outermost_heavy_atom_ang": 3.8, "doubt": "With a hole in every cell the work function is under 2 eV, so the species probably draws too many electrons. In one such test, putting the holes twice as far apart cut those by 30%, and the line by 0.11 eV.", "binding_energy_eV": {"r²SCAN": 286.89, "RPBE": 286.85, "PBEsol": 286.91}, "shifts": [{"from": "free SiH2(NHtBu)2's C bonded to N and 3 C", "eV": {"r²SCAN": -0.76, "RPBE": -0.83, "PBEsol": -0.75}, "initial-state_part_in_r²SCAN_eV": 0.85, "final-state_part_in_r²SCAN_eV": -1.61}], "in_r²SCAN": {"bader_charge_without_and_with_the_hole_e": [0.46, -0.65], "species'_gain_of_bader_electrons_with_the_hole": 0.49, "range_of_the_like_atoms'_initial-state_shifts_from_this_one_eV": [0.0, 0.33], "correction_for_the_hole's_images_already_included_eV": -0.1}}, {"line": "N 1s", "atom": "N4", "which_is": "N in SiH2(NHtBu)2, bonded to H, C and Si", "atoms_like_it_with_itself": 1, "bond_lengths_ang": {"H": [1.01], "C": [1.47], "Si": [1.74]}, "height_over_the_clean_face's_outermost_heavy_atom_ang": 3.2, "binding_energy_eV": {"r²SCAN": 398.6, "RPBE": 398.56, "PBEsol": 398.65}, "shifts": [{"from": "free SiH2(NHtBu)2's N bonded to H, C and Si", "eV": {"r²SCAN": -1.18, "RPBE": -1.25, "PBEsol": -1.15}, "initial-state_part_in_r²SCAN_eV": 0.88, "final-state_part_in_r²SCAN_eV": -2.06}], "in_r²SCAN": {"bader_charge_without_and_with_the_hole_e": [-1.53, -1.36], "species'_gain_of_bader_electrons_with_the_hole": 0.66, "correction_for_the_hole's_images_already_included_eV": -0.05}}, {"line": "C 1s", "atom": "C5", "which_is": "C in SiH2(NHtBu)2, bonded to 3 H and C", "atoms_like_it_with_itself": 6, "bond_lengths_ang": {"H": [1.09, 1.09, 1.09], "C": [1.52]}, "height_over_the_clean_face's_outermost_heavy_atom_ang": 3.5, "doubt": "With a hole in every cell the work function is under 2 eV, so the species probably draws too many electrons. In one such test, putting the holes twice as far apart cut those by 30%, and the line by 0.11 eV.", "binding_energy_eV": {"r²SCAN": 285.45, "RPBE": 285.43, "PBEsol": 285.37}, "shifts": [{"from": "free SiH2(NHtBu)2's C bonded to 3 H and C", "eV": {"r²SCAN": -0.95, "RPBE": -1.02, "PBEsol": -0.96}, "initial-state_part_in_r²SCAN_eV": 0.8, "final-state_part_in_r²SCAN_eV": -1.75}], "in_r²SCAN": {"bader_charge_without_and_with_the_hole_e": [0.02, -1.1], "species'_gain_of_bader_electrons_with_the_hole": 0.45, "range_of_the_like_atoms'_initial-state_shifts_from_this_one_eV": [-0.2, 0.54], "correction_for_the_hole's_images_already_included_eV": -0.07}}, {"line": "Ti 2p3/2", "atom": "Ti6", "which_is": "surface Ti bonded to H and 7 Si, and to Si of the species", "atoms_like_it_with_itself": 1, "bond_lengths_ang": {"H": [1.91], "Si": "2.57 to 2.94", "species Si": [3.06]}, "height_over_the_clean_face's_outermost_heavy_atom_ang": 0.0, "binding_energy_eV": {"r²SCAN": 453.84, "RPBE": 453.84, "PBEsol": 453.81}, "shifts": [{"from": "the substrate's own line", "eV": {"r²SCAN": 0.49, "RPBE": 0.45, "PBEsol": 0.45}, "initial-state_part_in_r²SCAN_eV": 0.84, "final-state_part_in_r²SCAN_eV": -0.35}], "in_r²SCAN": {"bader_charge_without_and_with_the_hole_e": [1.26, 0.86], "correction_for_the_hole's_images_already_included_eV": 0.0}}, {"line": "Si 2p3/2", "atom": "Si7", "which_is": "surface Si bonded to Si and 3 Ti, and to N of the species", "atoms_like_it_with_itself": 1, "bond_lengths_ang": {"Si": [2.39], "Ti": [2.54, 2.66, 2.72], "species N": [2.05]}, "height_over_the_clean_face's_outermost_heavy_atom_ang": 0.1, "binding_energy_eV": {"r²SCAN": 99.53, "RPBE": 99.63, "PBEsol": 99.74}, "shifts": [{"from": "the substrate's own line", "eV": {"r²SCAN": 0.56, "RPBE": 0.56, "PBEsol": 0.58}, "initial-state_part_in_r²SCAN_eV": 0.57, "final-state_part_in_r²SCAN_eV": -0.01}], "in_r²SCAN": {"bader_charge_without_and_with_the_hole_e": [-0.07, -0.66], "correction_for_the_hole's_images_already_included_eV": 0.0}}, {"line": "Ti 2p3/2", "atom": "Ti8", "which_is": "surface Ti bonded to H and 8 Si, and to Si of the species", "atoms_like_it_with_itself": 1, "bond_lengths_ang": {"H": [1.94], "Si": "2.51 to 2.85", "species Si": [2.87]}, "height_over_the_clean_face's_outermost_heavy_atom_ang": -0.1, "binding_energy_eV": {"r²SCAN": 453.76, "RPBE": 453.78, "PBEsol": 453.74}, "shifts": [{"from": "the substrate's own line", "eV": {"r²SCAN": 0.41, "RPBE": 0.38, "PBEsol": 0.38}, "initial-state_part_in_r²SCAN_eV": 0.69, "final-state_part_in_r²SCAN_eV": -0.28}], "in_r²SCAN": {"bader_charge_without_and_with_the_hole_e": [1.27, 0.86], "correction_for_the_hole's_images_already_included_eV": 0.0}}, {"line": "Si 2p3/2", "atom": "Si9", "which_is": "surface Si bonded to 2 Si and 4 Ti, and to Si of the species", "atoms_like_it_with_itself": 1, "bond_lengths_ang": {"Si": [2.39, 2.45], "Ti": [2.5, 2.65, 2.66, 2.85], "species Si": [2.39]}, "height_over_the_clean_face's_outermost_heavy_atom_ang": -0.2, "binding_energy_eV": {"r²SCAN": 98.89, "RPBE": 99.01, "PBEsol": 99.11}, "shifts": [{"from": "the substrate's own line", "eV": {"r²SCAN": -0.08, "RPBE": -0.07, "PBEsol": -0.05}, "initial-state_part_in_r²SCAN_eV": -0.01, "final-state_part_in_r²SCAN_eV": -0.07}], "in_r²SCAN": {"bader_charge_without_and_with_the_hole_e": [-0.64, -1.41], "correction_for_the_hole's_images_already_included_eV": 0.0}}], "agreement_of_the_functionals": {"shifts_whose_sign_they_agree_on": 9, "shifts_whose_sign_they_disagree_on": 0, "other_shifts_within_0.1_eV_of_zero_in_one_or_more": 1, "their_mean_span": "0.08 eV, or 10% of the shifts' mean size"}, "clean_face's_top_atoms'_binding_energies_in_r²SCAN_eV": ["Si bonded to 2 Si and 4 Ti, 0.1 Å deep: 99.04", "Ti bonded to 8 Si, 0.1 Å deep: 453.74", "Ti bonded to 10 Si, 2.2 Å deep: 453.35", "Ti bonded to 10 Si, 2.1 Å deep: 453.68", "Si bonded to 2 Si and 5 Ti, 2.2 Å deep: 99.11"], "structure": {"about": "In Å, with z along the outward normal. The atoms with lines are numbered, and the rest of the species and the slab's nearest atoms follow.", "cell_ang": [[12.547, 0.0, 0.0], [-1.763, 12.492, 0.0], [0.0, 0.0, 23.0]], "atoms": ["Si1 0.00 0.00 0.00", "N2 1.34 1.20 0.39", "C3 -1.09 -1.90 1.98", "N4 -0.90 -0.58 1.37", "C5 0.17 3.01 1.69", "Ti6 -1.81 1.70 -1.80", "Si7 1.63 1.33 -1.64", "Ti8 1.76 -1.31 -1.84", "Si9 -1.04 -0.83 -1.98", "H 1.16 -1.17 -0.01", "H -1.01 1.31 -0.10", "C -1.99 -2.81 1.10", "C 0.24 -2.60 2.22", "C -1.80 -1.68 3.32", "H -2.22 -3.75 1.60", "H -2.93 -2.30 0.85", "H -1.42 -3.06 0.19", "H 0.91 -1.95 2.80", "H 0.08 -3.52 2.79", "H 0.74 -2.85 1.29", "H -1.99 -2.63 3.82", "H -2.76 -1.18 3.16", "H -1.18 -1.05 3.96", "H -1.76 -0.05 1.44", "C 1.48 2.28 1.42", "C 1.94 1.59 2.71", "C 2.56 3.25 0.94", "H -0.22 3.49 0.79", "H -0.59 2.33 2.07", "H 0.35 3.79 2.44", "H 1.20 0.85 3.02", "H 2.90 1.08 2.55", "H 2.07 2.32 3.51", "H 2.16 3.89 0.13", "H 3.47 2.72 0.63", "H 2.84 3.95 1.73", "H 2.16 0.61 0.51", "Ti 3.13 3.37 -1.86", "Ti -2.53 -3.03 -1.81", "Si -1.14 0.49 -3.97", "Si 3.88 0.53 -1.73", "Si -3.47 -0.54 -1.83", "Ti -0.30 -2.18 -3.96", "Si 1.46 -0.06 -4.00", "Si -2.12 3.10 -3.95", "Si 2.40 -2.64 -3.98", "Si 2.74 -3.77 -1.84", "Si -4.37 2.43 -1.86", "Si -0.16 3.87 -1.89", "Ti 0.64 2.51 -3.88", "Si 0.22 -3.67 -1.91", "Si 2.05 5.76 -1.87", "Si 4.55 -1.84 -1.80", "Si -3.02 -1.67 -3.98", "Si -2.63 4.52 -1.74", "Si 3.38 1.96 -3.96", "Ti -3.86 0.96 -3.94", "Si -1.62 -5.62 -1.81", "Ti 4.19 -0.59 -4.00", "Si 5.70 2.59 -1.88", "Si -5.20 -2.52 -1.82"]}, "run_times": ["the ground state of a slab in VASP, in PBEsol and then RPBE and then r²SCAN (129 atoms): 2,692 s on 16 vCPUs (AMD EPYC).", "a core hole of a slab in VASP, in PBEsol and then RPBE and then r²SCAN, 9 runs (129 atoms): 3,286 to 6,088 s each on 16 vCPUs (AMD EPYC, Intel Xeon)."]}